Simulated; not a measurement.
{"formula": "Cr2GaC", "space_group": "P6_3/mmc", "property": "relaxed structure and ground state", "method": {"name": "vdW-DF3-opt2", "program": "VASP 6.6.1", "in_general": "The crystal is relaxed with density functional theory in VASP, a plane-wave PAW code, using vdW-DF3-opt2, a nonlocal van der Waals functional, with spin. DFT starts from a learned potential's guess (PET-MAD or PET-OMat) where that lies near the starting structure, and from the starting structure too where the guess goes far. A few collinear magnetic orders are tried wherever a moment survives, and the relaxation keeps the starting symmetry unless such an order lowers it. All this is at 0 K, for perfectly ordered crystals, without zero-point energy, spin–orbit coupling or a Hubbard U. VASP gives the energies, forces and stresses, and our own optimiser moves the atoms and the cell, with the stress corrected for the finite cutoff.", "caveats": ["This functional's exchange is a GGA's, which makes a magnetic insulator's gap far too narrow, or closes it. In our test rev-vdW-DF2 gave NiCl₂ 1.0 eV, where HSE06 gave 4.2."]}, "notes": ["This functional's exchange is a GGA's, which makes a magnetic insulator's gap far too narrow, or closes it. In our test rev-vdW-DF2 gave NiCl₂ 1.0 eV, where HSE06 gave 4.2."], "values": {"volume_Å3_per_atom": 10.99, "density_g_per_cm3": 7.02, "formation_energy_eV_per_atom": -0.169, "band_gap_eV": 0.0, "magnetic_order": "antiferromagnetic", "net_spin_moment_μB_per_formula_unit": 0.0, "largest_atomic_spin_moment_μB": 0.46}, "structure": {"cell": {"a": 2.86, "c": 12.41}, "sites": [["Cr", "4f", "1/3", "2/3", 0.5851], ["Ga", "2c", "1/3", "2/3", 0.25], ["C", "2a", 0, 0, 0]], "relaxed_in": "vdW-DF3-opt2", "starting_structure": "a calculated one from the Materials Project", "before_relaxation": {"space_group": "P6_3/mmc", "cell": {"a": 2.843, "c": 12.421}, "sites": [["Cr", "4f", "1/3", "2/3", 0.5855], ["Ga", "2c", "1/3", "2/3", 0.25], ["C", "2a", 0, 0, 0]]}}, "notes_on_the_results": {"notes": ["Relaxed Cr₂GaC: space group P6_3/mmc, 8 atoms in the primitive cell, 10.99 Å³ per atom, 7.02 g/cm³", "Neighbours: Cr has 3 C at 1.96 Å, 3 Ga at 2.63 Å and 9 Cr (3 at 2.68 and 6 at 2.86 Å). Ga has 6 Cr at 2.63 Å and 6 Ga at 2.86 Å [anticuboctahedron]. C has 6 Cr at 1.96 Å [CCr₆ octahedron, angles 86 to 94°].", "Formation energy: −0.169 eV per atom, from antiferromagnetic bcc Cr (space group Im-3m), α-Ga (space group Cmce) and graphite (space group P6_3/mmc).", "Magnetism: undecided, since the lowest states are too close to rank with confidence. The results here are for one of them, which is antiferromagnetic, with no net moment. Spins are opposed in 2/3 of the Cr–Cr pairs at 2.68 Å and in 2/3 at 2.86 Å. The spins form alternating (110) layers, 1.4 Å apart. The moments within atomic spheres, whose radii are about 0.4 of each atom's shortest bond and so grow with it, are Cr ±0.46 μB. DFT often gives a metal weak moments that the real one lacks, so these may not be real.", "This is the lowest state found from 16 collinear starts. On the structure relaxed from parallel spins, rougher runs with fewer k-points give the states these energies in meV per Cr, by the share of Cr–Cr pairs that are opposed: this order (2/3 at 2.68 Å), −2.5; no moments, 0. With each relaxed and with the full k-points, this state lies 3.0 meV per Cr below the state without moments.", "Band gap (vdW-DF3-opt2): none, so it is a metal. The density of states at the Fermi level, averaged over about 0.1 eV, is 0.73 per eV per atom."]}, "run_times": {"this_calculation": ["VASP, vdW-DF3-opt2 single point, 15 runs (8 atoms): from 21 s (363 k-points, light settings) to 2.0 min (363 k-points, spin-polarised, light settings) on 16 vCPUs, summing to 18 min.", "VASP, vdW-DF3-opt2 single point, 7 runs (16 atoms, spin-polarised): from 3.1 min (216 k-points, light settings) to 10 min (392 k-points) on 32 vCPUs, summing to 35 min.", "The learned potential PET-OMat, finite-difference Hessian to precondition DFT's relaxation, 9 runs: from 13 s (8 atoms) to 17 s (16 atoms) on 4 vCPUs (AMD EPYC), summing to 2.3 min.", "VASP, vdW-DF3-opt2 relaxation, 5 runs (8 atoms): from 1.8 min (363 k-points, 3 steps) to 7.7 min (300 k-points, spin-polarised, 6 steps) on 16 vCPUs, summing to 21 min.", "VASP, vdW-DF3-opt2 relaxation, 4 runs (16 atoms, spin-polarised): from 8.1 min (108 k-points, 3 steps) to 19 min (100 k-points, 7 steps) on 32 vCPUs (AMD EPYC), summing to 51 min.", "VASP, vdW-DF3-opt2 single point with band energies (16 atoms, 294 k-points, bands at 149 k-points, spin-polarised): 13 min on 32 vCPUs (AMD EPYC).", "Together these used 63 vCPU-hours."]}}